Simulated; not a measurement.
{"formula": "Ca2Pt7InP3", "space_group": "I-4m2", "property": "electric field gradients and quadrupole couplings", "method": {"name": "r²SCAN", "program": "dft", "known_error": "In our tests on 74 crystals, 83 quadrupole couplings of various elements lay typically 10% from the measured ones, and within 25% four times in five, though small ones can be far off."}, "notes": ["The gradients are for atoms at rest. Vzz is the tensor's principal value of largest size. A coupling is the size of eQVzz/h, for the isotope's tabulated quadrupole moment Q (Stone, IAEA, INDC(NDS)-0833, 2021). A site's number counts its element's sites in the structure's order.", "Spin–orbit coupling is left out, which can move the gradients at and beside Pt and In. In our tests it moved some heavy elements' by next to nothing, and Bi's in Bi₂Se₃ by over half."], "caution": "Some of these results are doubtful; see the notes after them.", "values": {"sites": {"Ca": {"Vzz_1e21_V_per_m2": 0.4, "asymmetry": 0.86, "isotope": "43Ca", "quadrupole_coupling_size_MHz": 0.395, "highest_NQR_line_MHz": 0.078}, "Pt1": {"Vzz_1e21_V_per_m2": null}, "Pt2": {"Vzz_1e21_V_per_m2": null}, "Pt3": {"Vzz_1e21_V_per_m2": null}, "Pt4": {"Vzz_1e21_V_per_m2": null}, "In": {"Vzz_1e21_V_per_m2": 2.15, "asymmetry": 0.0, "Vzz_axis": "along c", "isotope": "115In", "quadrupole_coupling_size_MHz": 40.2, "highest_NQR_line_MHz": 6.69}, "P1": {"Vzz_1e21_V_per_m2": 2.47, "asymmetry": 0.0}, "P2": {"Vzz_1e21_V_per_m2": -1.33, "asymmetry": 0.45}}}, "structure": {"cell": {"a": 4.045, "c": 27.257}, "sites": [["Ca", "4e", 0, 0, 0.3322], ["Pt", "2a", 0, 0, 0], ["Pt", "4e", 0, 0, 0.2077], ["Pt", "4f", 0, 0.5, 0.0757], ["Pt", "4f", 0, 0.5, 0.5774], ["In", "2b", 0, 0, 0.5], ["P", "2c", 0, 0.5, 0.25], ["P", "4e", 0, 0, 0.1241]], "relaxed_in": "r²SCAN", "starting_structure": "a calculated one, made by putting other elements into a structure from the Materials Project or the Crystallography Open Database and relaxing it with the learned potential PET-OMat"}, "ground_state": {"method": "r²SCAN", "program": "dft", "energy_above_hull_meV_per_atom": 0, "magnetic_order": "none"}, "notes_on_the_results": {"notes": ["In 10²¹ V/m², Vzz comes out as −7.4 (asymmetry 0.00) at Pt1, +45.4 (asymmetry 0.55) at Pt2, −4.29 (asymmetry 0.50) at Pt3 and −5.27 (asymmetry 0.11) at Pt4. That isn't given as a value, since it's what is left of large parts that cancel, on which our codes have disagreed.", "By Löwdin's projections, In's p orbital along the axis of Vzz holds 0.78 electrons, and the two across it 0.75 each on average. These counts move charge from anions to cations, so they compare only between sites with like neighbours, and to about 0.03 electron. In our tests an imbalance of under 0.2 electron followed the gradient poorly.", "At Ca, P1 and P2, a coarser mesh of k-points may change the gradient by up to a quarter, or by 0.04 × 10²¹ V/m² where it is small.", "Where the asymmetry is near 1, Vzz's sign and axis say little."]}, "run_times": {"this_property": ["r²SCAN single point with electric field gradients (13 atoms, 1,024 k-points): 22 s on 16 vCPUs (AMD EPYC).", "r²SCAN single point with electric field gradients (13 atoms, 400 k-points): 31 s on 4 vCPUs (AMD EPYC).", "r²SCAN single point (13 atoms, 400 k-points): 52 s on 4 vCPUs (AMD EPYC).", "Together these used 11 vCPU-minutes."]}}